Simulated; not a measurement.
{"defect": "a vacancy of Al", "place": "4.1 Å into the Al₀.₂₅Ga₀.₇₅N from interface 2, the N face, (000-1), of Al₀.₂₅Ga₀.₇₅N under Al₂O₃", "stack": "Al₂O₃ on Al₀.₂₅Ga₀.₇₅N(0001)", "series": ["the Al vacancy in a stack of Al₂O₃ on Al₀.₂₅Ga₀.₇₅N(0001), by its depth at interface 2, the N face, (000-1), of Al₀.₂₅Ga₀.₇₅N under Al₂O₃"], "model": "The clean cell has 285 atoms and is 11.5 × 11.5 Å in the plane. It repeats 13 Å of Al₀.₂₅Ga₀.₇₅N and 11 Å of amorphous Al₂O₃, with no vacuum. The cell is a periodic stack of 13 Å of Al₀.₂₅Ga₀.₇₅N(0001), at GaN's r²SCAN lattice in the plane, and 11 Å of amorphous Al₂O₃, of about 3.2 g/cm³. The alloy's Al atoms lie at random, while its band edges are those of an ordered crystal. The channel's two faces have 12 N–Al, 10 Ga–O, 4 Al–O, 3 N–H and 1 Ga–H bonds. The film has just enough oxygen to close every shell. The learned potentials NEP89 and PET-MAD melted the film and cooled it over about 110 ps, with restraints that kept the faces' chosen bonds, the layers and a small dipole, and hindered its crystallising. It was chosen from several such quenches for a clean gap and a weak field in the channel, in r²SCAN, as Al₂O₃ on GaN(0001), whose elements were then changed. r²SCAN made and undid 24 defects in it, to let it settle, and relaxed its atoms and its period. A real interface has many local structures, and this is only one model. The disorder of so small a cell leaves a built-in field of about 0.6 V/nm in the film, in HSE06, which shifts its levels with depth. The Al₂O₃ has partly ordered, following the crystal, with its O in five planes, so it is no true glass, though its band edges are taken as the glass's.", "method": "Plane-wave PAW DFT in our DFT code, with waves that fade out about a cutoff of 510 eV and end at 561, the one k-point (¼, ¼, ¼) and 0.01 eV of Gaussian smearing. The meta-GGA r²SCAN and the screened hybrid HSE06 each relaxed all the atoms, at a fixed lattice. The learned potential PET-MAD, which knows no charge, relaxed 84 starts near this site and proposed 32 forms. Rough neutral single points, and then the relaxed states' orbitals, suggested which charges could be stable with the Fermi level between about -0.2 and 4.0 eV on HSE06's scale below. No charge past ±4 was tried, nor past ±2 in a cell that differs from the clean one only by an O atom or an added H. r²SCAN relaxed the likeliest forms, and some that were built by rule, with the charge +4, +3, +2, +1, 0, −1, −2 or −3. In each charge that it held, it also relaxed any new form among the lowest two that another learned potential found from those forms and 32 or more distortions. That search had two rounds, whose starts and forms are counted together, repeats included. The second had more and other distortions, and handed up to twice as many forms to r²SCAN. HSE06 relaxed the lowest of them and further starts, with the charge +4, +3, +2, +1, 0, −1, −2 or −3. Each charge's lowest state was then solved again, in every functional, with a free spin and a search for lower electronic states. A charge counts only if it stays at the defect. Its periodic images are removed by this study's own solution of Komsa and Pasquarello's model, with a Gaussian charge and a fitted dipole between layers of calculated permittivity, lined up at the far atoms. As a check, HSE06 relaxed each state again in a cell of twice the area, without that search. A layer's band edges are calculated apart, in the same functional on a k-mesh, and lined up by the potential at its inner atoms. They are the bulk material's, and lack a thin layer's confinement, though a monolayer's are those of the lone sheet. A crystal's have r²SCAN's shift from spin–orbit coupling, which nothing else has, and a glass's lie in the tails of its bands. No energy has vibrations or temperature.", "known_errors": "Against 10 measured levels of dangling bonds at Si and SiC under SiO₂, HSE06 was 0.58 eV off on average (28% of the gap). That failed our check, as it did no better between like cases than predicting no change. On Si its +1/0 levels were on average 0.31 eV too low (28%), and its 0/−1 levels 0.13 eV too high (12%). On SiC those of a C adatom over a second-layer C, which may not be the measured centre, were 2.01 eV too high (62%). On the hollow site, which was tried afterwards, its +1/0 level was 0.43 eV too low (13%), and its 0/−1 level 0.92 eV too high (28%). Against 46 measured levels of main-group defects in bulk crystals, placed in the middle of such stacks' channels, HSE06 gave a value for 43, and was 0.13 eV off on average (7% of the gap). That missed our marks, but beat predicting no change between like cases. Against 24 measured levels of transition metals placed likewise, HSE06 was 0.18 eV off on average (13% of the gap). That passed our check. Against 9 measured levels in insulators, which are less surely assigned, HSE06 gave a value for 7, and was 0.54 eV off on average (8% of the insulator's calculated gap), mostly too low. That missed our marks, but beat predicting no change between like cases. Against 36 measured valence offsets at insulators, HSE06 was 0.73 eV off on average (36% of their size), mostly too low. That missed our marks, but beat predicting no change between like cases. HSE06's isotropic hyperfine couplings were a median of 22% from 9 measured ones. That missed our marks, but beat predicting no change between like cases. This stack's HSE06 barrier for holes from Al₀.₂₅Ga₀.₇₅N into amorphous Al₂O₃, at its (0001) face, is 0.77 eV (77%) under the median of 2 laboratories' measurements. This stack's HSE06 barrier for electrons from Al₀.₂₅Ga₀.₇₅N into amorphous Al₂O₃, at its (0001) face, is 0.64 eV (30%) under one laboratory's measurement. A 4×4 k-mesh moved r²SCAN's formation energies of seven defects by up to 0.03 eV (about 1%) in a stack on Si that is 12 Å wide, and a Si vacancy's by 0.18 eV (about 5%) in one of 11 Å. The search for forms had one round unless the method says two, and it can miss a lower one, above all in a glass. After one round, a harder search put some charge over 0.1 eV lower in r²SCAN in 18 of 70 random defects, by 0.55 eV on average (19% of those formation energies) and up to 1.3. After two, a third round did so in 8 of 50 others, by 0.47 eV on average (23% of those formation energies) and up to 1.0. A state with fewer than two unpaired electrons had our DFT code's light search for lower electronic states, and its standard one lowered none of 180 such states. In 139 defects, VASP's r²SCAN levels on the same structures differed by 0.02 eV on average (0.8% of the first layer's HSE06 gap).", "notes": ["In HSE06's charge +4, +3 and +2 a neighbouring N has moved into the vacant site and left its own, which makes another defect. So a level between such a charge and another joins two different defects.", "A cell of twice the area moves HSE06's energy of charge +4 by +0.30 eV, so the values aren't converged to better than that.", "HSE06's charge +1 has opposed spins, and is a broken-symmetry state."], "conventions": "Edges, levels and orbitals count from each functional's own valence edge of Al₀.₂₅Ga₀.₇₅N, where that layer comes nearest to the defect. A formation energy has the Fermi level there, and exchanges atoms with fcc Al. A solid element has its r²SCAN structure, a dense k-mesh, and no spin unless it's Cr, Mn, Fe, Co or Ni. A hybrid's energy for a metal is a doubtful zero, as the program often warned there of an unstable state, and its search lowered Co and Ni by 0.1 to 0.3 eV an atom. Atoms keep their numbers in the clean stack. The near atoms' places count from the defect's centre, with z across the layers. Each is at its periodic image nearest that, so a bond may cross the cell's edge. An IAO charge is an atom's charge in our DFT code's intrinsic atomic orbitals. A distortion includes any shift of whole layers against each other, which so small a cell can exaggerate.", "the_site_in_the_clean_stack_in_HSE06": {"atoms": [{"atom": "Al47", "bonds_angstrom": ["N 1.892", "N 1.897", "N 1.907", "N 1.919"], "bond_angles_degrees": [107.7, 108.9, 109.1, 109.5, 109.9, 111.6], "iao_charge": 1.07}], "distances_between_its_neighbours_angstrom": [3.08, 3.09, 3.09, 3.12, 3.12, 3.16]}, "band_edges_eV": {"HSE06": {"Al₀.₂₅Ga₀.₇₅N": {"valence": 0.0, "conduction": 3.71}, "amorphous Al₂O₃": {"valence": -1.04, "conduction": 4.4}}, "HISS": {"Al₀.₂₅Ga₀.₇₅N": {"valence": 0.0, "conduction": 4.6}, "amorphous Al₂O₃": {"valence": -1.27, "conduction": 5.24}}, "TASK": {"Al₀.₂₅Ga₀.₇₅N": {"valence": 0.0, "conduction": 3.67}, "amorphous Al₂O₃": {"valence": -0.86, "conduction": 5.25}}, "r²SCAN": {"Al₀.₂₅Ga₀.₇₅N": {"valence": 0.0, "conduction": 2.89}, "amorphous Al₂O₃": {"valence": -0.77, "conduction": 3.6}}, "G₀W₀ from HSE06, in the bulk crystal, on HSE06's scale, with no like correction to the defect's levels": {"known_error": "G₀W₀'s edges aren't shown to be better than the hybrids'. It has no vertex terms or vibrations, its gap of Si is 1.41 eV, or 26% over the 1.12 measured at room temperature, and a start from r²SCAN made seven crystals' gaps 6 to 15% narrower.", "Al₀.₂₅Ga₀.₇₅N": {"valence": -0.83, "conduction": 3.65}}}, "lowest held charges as the Fermi level rises through the gap of Al₀.₂₅Ga₀.₇₅N": {"HSE06": ["+4", "+3", "0", "−1", "−2", "−3"], "HISS": ["+4", "+3", "+1", "0", "−1", "−2", "−3"], "TASK": ["+3", "0", "−1", "−2", "−3"], "r²SCAN": ["+3", "0", "−1", "−2", "−3"]}, "charge_transition_levels": [{"charges": "+4/+3", "eV": {"HSE06": 0.26, "HISS": 0.85, "TASK": -0.22, "r²SCAN": -0.27}, "against Al₀.₂₅Ga₀.₇₅N": {"in the gap": ["HSE06", "HISS"], "under the valence edge": ["TASK", "r²SCAN"]}, "in_HSE06": {"both_charges_can_be_the_lowest": true, "mass_weighted_distortion_angstrom_root_u": 15.4, "note": "The two charges differ in their bonds, so the distortion and any relaxation energy include that rebonding, which may have a barrier.", "from the edges of Al₀.₂₅Ga₀.₇₅N, eV": {"over_valence": 0.26, "under_conduction": 3.45}, "from the edges of amorphous Al₂O₃, eV": {"over_valence": 1.3, "under_conduction": 4.14}, "at the fixed atoms of charge +4": {"vertical_level_eV": 1.08}, "at the fixed atoms of charge +3": {"vertical_level_eV": -0.62}, "eV in a cell of twice the area": 0.1}}, {"charges": "+3/+2", "eV": {"HSE06": 1.09, "HISS": 1.4, "TASK": 0.53, "r²SCAN": 0.5}, "against Al₀.₂₅Ga₀.₇₅N": {"in the gap": ["HSE06", "HISS", "TASK", "r²SCAN"]}, "in_HSE06": {"both_charges_can_be_the_lowest": false, "mass_weighted_distortion_angstrom_root_u": 3.9, "note": "The two charges differ in their bonds, so the distortion and any relaxation energy include that rebonding, which may have a barrier.", "from the edges of Al₀.₂₅Ga₀.₇₅N, eV": {"over_valence": 1.09, "under_conduction": 2.62}, "from the edges of amorphous Al₂O₃, eV": {"over_valence": 2.13, "under_conduction": 3.3}, "at the fixed atoms of charge +3": {"vertical_level_eV": 2.19, "relaxation_energy_eV": 1.1}, "at the fixed atoms of charge +2": {"vertical_level_eV": 0.01, "relaxation_energy_eV": 1.08}, "eV in a cell of twice the area": 1.06}}, {"charges": "+3/0", "eV": {"HSE06": 1.0, "HISS": 1.21, "TASK": 0.26, "r²SCAN": 0.26}, "against Al₀.₂₅Ga₀.₇₅N": {"in the gap": ["HSE06", "HISS", "TASK", "r²SCAN"]}, "in_HSE06": {"both_charges_can_be_the_lowest": true, "mass_weighted_distortion_angstrom_root_u": 11.8, "note": "The two charges differ in their bonds, so the distortion and any relaxation energy include that rebonding, which may have a barrier.", "from the edges of Al₀.₂₅Ga₀.₇₅N, eV": {"over_valence": 1.0, "under_conduction": 2.71}, "from the edges of amorphous Al₂O₃, eV": {"over_valence": 2.05, "under_conduction": 3.39}, "eV in a cell of twice the area": 0.95}}, {"charges": "+2/+1", "eV": {"HSE06": 1.04, "HISS": 0.78, "TASK": 0.03, "r²SCAN": 0.06}, "against Al₀.₂₅Ga₀.₇₅N": {"in the gap": ["HSE06", "HISS", "TASK", "r²SCAN"]}, "in_HSE06": {"both_charges_can_be_the_lowest": false, "mass_weighted_distortion_angstrom_root_u": 11.1, "note": "The two charges differ in their bonds, so the distortion and any relaxation energy include that rebonding, which may have a barrier.", "from the edges of Al₀.₂₅Ga₀.₇₅N, eV": {"over_valence": 1.04, "under_conduction": 2.67}, "from the edges of amorphous Al₂O₃, eV": {"over_valence": 2.08, "under_conduction": 3.36}, "at the fixed atoms of charge +2": {"vertical_level_eV": 2.81, "relaxation_energy_eV": 1.77}, "eV in a cell of twice the area": 0.92}}, {"charges": "+1/0", "eV": {"HISS": 1.46, "TASK": 0.2, "r²SCAN": 0.21}, "against Al₀.₂₅Ga₀.₇₅N": {"in the gap": ["HSE06", "HISS", "TASK", "r²SCAN"]}, "in_HSE06": {"both_charges_can_be_the_lowest": false, "mass_weighted_distortion_angstrom_root_u": 1.7, "from the edges of Al₀.₂₅Ga₀.₇₅N, eV": {"under_conduction": 2.83}, "from the edges of amorphous Al₂O₃, eV": {"over_valence": 1.92, "under_conduction": 3.51}, "at the fixed atoms of charge +1": {"vertical_level_eV": 1.31, "relaxation_energy_eV": 0.43}, "at the fixed atoms of charge 0": {"vertical_level_eV": 0.37, "relaxation_energy_eV": 0.51}, "eV in a cell of twice the area": 0.87}}, {"charges": "0/−1", "eV": {"HSE06": 1.49, "HISS": 1.92, "TASK": 0.96, "r²SCAN": 1.04}, "against Al₀.₂₅Ga₀.₇₅N": {"in the gap": ["HSE06", "HISS", "TASK", "r²SCAN"]}, "in_HSE06": {"both_charges_can_be_the_lowest": true, "mass_weighted_distortion_angstrom_root_u": 1.5, "from the edges of Al₀.₂₅Ga₀.₇₅N, eV": {"over_valence": 1.49, "under_conduction": 2.22}, "from the edges of amorphous Al₂O₃, eV": {"over_valence": 2.53, "under_conduction": 2.9}, "at the fixed atoms of charge 0": {"vertical_level_eV": 2.06, "relaxation_energy_eV": 0.57}, "at the fixed atoms of charge −1": {"vertical_level_eV": 0.92, "relaxation_energy_eV": 0.57}, "eV in a cell of twice the area": 1.53}}, {"charges": "−1/−2", "eV": {"HSE06": 1.99, "HISS": 2.45, "TASK": 1.47, "r²SCAN": 1.51}, "against Al₀.₂₅Ga₀.₇₅N": {"in the gap": ["HSE06", "HISS", "TASK", "r²SCAN"]}, "in_HSE06": {"both_charges_can_be_the_lowest": true, "mass_weighted_distortion_angstrom_root_u": 1.9, "from the edges of Al₀.₂₅Ga₀.₇₅N, eV": {"over_valence": 1.99, "under_conduction": 1.72}, "from the edges of amorphous Al₂O₃, eV": {"over_valence": 3.03, "under_conduction": 2.4}, "at the fixed atoms of charge −1": {"vertical_level_eV": 2.68, "relaxation_energy_eV": 0.69}, "at the fixed atoms of charge −2": {"vertical_level_eV": 1.37, "relaxation_energy_eV": 0.62}, "eV in a cell of twice the area": 2.02}}, {"charges": "−2/−3", "eV": {"HSE06": 2.41, "HISS": 2.89, "TASK": 1.93, "r²SCAN": 1.94}, "against Al₀.₂₅Ga₀.₇₅N": {"in the gap": ["HSE06", "HISS", "TASK", "r²SCAN"]}, "in_HSE06": {"both_charges_can_be_the_lowest": true, "mass_weighted_distortion_angstrom_root_u": 1.8, "from the edges of Al₀.₂₅Ga₀.₇₅N, eV": {"over_valence": 2.41, "under_conduction": 1.3}, "from the edges of amorphous Al₂O₃, eV": {"over_valence": 3.46, "under_conduction": 1.98}, "at the fixed atoms of charge −2": {"vertical_level_eV": 3.18, "relaxation_energy_eV": 0.76}, "at the fixed atoms of charge −3": {"vertical_level_eV": 1.8, "relaxation_energy_eV": 0.61}, "eV in a cell of twice the area": 2.46}}], "U = E(q+1) + E(q−1) − 2E(q), in eV, by q": {"+3": {"HSE06": 0.83, "HISS": 0.56, "TASK": 0.76, "r²SCAN": 0.77}, "+2": {"HSE06": -0.05, "HISS": -0.62, "TASK": -0.51, "r²SCAN": -0.43}, "+1": {"HSE06": -0.16, "HISS": 0.68, "TASK": 0.18, "r²SCAN": 0.15}, "0": {"HSE06": 0.61, "HISS": 0.46, "TASK": 0.76, "r²SCAN": 0.82}, "−1": {"HSE06": 0.5, "HISS": 0.54, "TASK": 0.51, "r²SCAN": 0.48}, "−2": {"HSE06": 0.42, "HISS": 0.43, "TASK": 0.45, "r²SCAN": 0.43}}, "charge_states": [{"charge": "+4", "formation_energy_eV": {"HSE06": 6.39, "HISS": 5.4, "r²SCAN": 8.83}, "in_HSE06": {"net_spin_moment_mu_B": 1, "atoms": [{"atom": "N38", "bonds_angstrom": {"N62": 1.267, "N35": 1.377}, "bond_angles_degrees": [121.7], "iao_charge": 0.08, "iao_charge_in_the_clean_stack": -0.91}, {"atom": "N32", "bonds_angstrom": {"Ga46": 1.923, "Ga48": 1.939, "Ga17": 1.971}, "bond_angles_degrees": [113.2, 116.8, 117.6], "iao_charge": -0.57, "iao_charge_in_the_clean_stack": -0.9}, {"atom": "N35", "bonds_angstrom": {"N38": 1.377, "Al51": 2.001, "Al20": 2.105, "Ga52": 2.139}, "bond_angles_degrees": [96.2, 100.6, 104.7, 105.1, 123.0, 124.9], "iao_charge": -0.59, "iao_charge_in_the_clean_stack": -1.01}, {"atom": "N62", "bonds_angstrom": {"N38": 1.267, "Ga80": 2.03, "Al83": 2.056}, "bond_angles_degrees": [109.7, 117.2, 118.1], "iao_charge": -0.4, "iao_charge_in_the_clean_stack": -0.96}, {"atom": "N7", "bonds_angstrom": {"Al20": 1.798, "Ga21": 1.875, "Ga25": 1.893}, "bond_angles_degrees": [112.5, 119.3, 121.6], "iao_charge": -0.96, "iao_charge_in_the_clean_stack": -0.92}, {"atom": "Al202", "bonds_angstrom": {"O219": 1.706, "O265": 1.792, "O243": 1.858, "O198": 1.859}, "bond_angles_degrees": [93.2, 94.4, 102.4, 115.0, 122.9, 124.5], "iao_charge": 1.32, "iao_charge_in_the_clean_stack": 1.25}, {"atom": "Ga23", "bonds_angstrom": {"N2": 1.86, "N5": 1.875, "N9": 1.886}, "bond_angles_degrees": [116.3, 118.6, 121.4], "iao_charge": 0.89, "iao_charge_in_the_clean_stack": 0.83}, {"atom": "Ga50", "bonds_angstrom": {"N31": 1.861, "N34": 1.862, "N65": 1.863}, "bond_angles_degrees": [117.2, 118.1, 119.6], "iao_charge": 0.91, "iao_charge_in_the_clean_stack": 0.85}], "distances_across_the_defect_angstrom": {"N38–N62": 1.27, "N38–N35": 1.38, "N35–N62": 2.31, "N38–N32": 2.95, "N32–N35": 3.32, "N32–N62": 3.42}, "new_bonds_angstrom": {"N35–N38": 1.38, "N38–N62": 1.27}, "broken_bonds_angstrom": {"N7–Al202": 2.97, "Ga23–N38": 3.73, "N38–Ga50": 3.7, "N38–Ga54": 2.97, "N62–Ga77": 2.94}, "largest_move_of_a_host_atom_angstrom": {"within 5 Å": 1.89, "beyond": 0.35}, "hirshfeld_spins": {"N32": 0.77}, "hyperfine_couplings_MHz": [{"atom": "Ga46", "isotope": "Ga-69", "isotropic": -122.6, "principal_values": [-124.5, -122.7, -120.5]}, {"atom": "N32", "isotope": "N-14", "isotropic": 33.8, "principal_values": [-5.9, -5.8, 112.9]}, {"atom": "Ga48", "isotope": "Ga-69", "isotropic": -105.9, "principal_values": [-107.6, -106.4, -103.7]}, {"atom": "Ga17", "isotope": "Ga-69", "isotropic": -91.2, "principal_values": [-96.9, -92.7, -84.1]}], "localised_orbitals": [{"eV": 0.92, "spin": "down", "filling": 0.0, "share_on_the_near_atoms": 0.84, "largest_shares": {"N32": 0.67}}, {"eV": 1.67, "spin": "up", "filling": 0.0, "share_on_the_near_atoms": 0.8, "largest_shares": {"N38": 0.29, "N62": 0.2, "N35": 0.08, "Ga54": 0.06}}, {"eV": 1.7, "spin": "down", "filling": 0.0, "share_on_the_near_atoms": 0.79, "largest_shares": {"N38": 0.28, "N62": 0.18, "N35": 0.07, "Ga54": 0.06}}], "included_correction_for_periodic_images_eV": 1.45, "near_atoms_angstrom": {"N38": [0.56, -0.37, 0.25], "N62": [0.39, -0.25, 1.5], "N35": [1.56, 0.29, -0.41], "N32": [-1.53, 1.45, -0.77], "Al20": [1.64, 0.45, -2.51], "Al83": [-0.41, -1.84, 2.53], "Ga52": [2.17, 2.3, -0.01], "Ga46": [-3.15, 0.78, 0.02], "Al51": [3.14, -0.84, 0.07], "Ga80": [1.92, 0.55, 2.57], "Ga48": [-0.93, 3.12, 0.02], "Ga17": [-1.32, 1.27, -2.72], "N2": [0.0, -0.04, -3.31], "Ga54": [1.13, -3.28, 0.12], "Ga50": [-2.55, -2.38, 0.16], "Ga77": [-1.59, 1.53, 2.75], "Ga23": [-0.47, -1.81, -3.04], "N65": [-2.15, -2.25, 1.97], "N31": [-3.54, -1.01, -0.62], "N7": [2.11, 2.16, -2.82], "Ga21": [0.84, 3.52, -2.53], "N9": [0.93, -3.08, -3.12], "N5": [-2.26, -2.32, -3.3], "N34": [-2.61, -4.09, -0.58], "Ga25": [3.88, 2.76, -2.59], "O243": [0.38, 1.76, -5.4], "Al202": [2.08, 2.39, -5.78], "O219": [3.52, 1.49, -5.56], "O198": [2.64, 4.12, -5.39], "O265": [1.67, 2.76, -7.49]}}, "change of HSE06's formation energy in a cell of twice the area, eV": 0.3, "higher_forms_without_the_electronic_search": {"HSE06": [{"eV_higher": 0.09, "net_spin_moment_mu_B": 1, "new_bonds_angstrom": {"N32–N38": 1.38, "N38–N62": 1.27}, "broken_bonds_angstrom": {"Ga23–N38": 3.77, "N38–Ga50": 3.09, "N38–Ga54": 3.76, "N62–Ga80": 2.83}}], "r²SCAN": [{"eV_higher": 0.04, "net_spin_moment_mu_B": 1, "new_bonds_angstrom": {"N32–N38": 1.39, "N38–N62": 1.29}, "broken_bonds_angstrom": {"Ga23–N38": 3.75, "N38–Ga50": 3.1, "N38–Ga54": 3.74, "N62–Ga80": 2.77}}, {"eV_higher": 0.09, "net_spin_moment_mu_B": 1, "new_bonds_angstrom": {"N32–N38": 1.39, "N32–N62": 1.29, "O172–Al223": 2.18}, "broken_bonds_angstrom": {"Ga17–N32": 3.89, "N32–Ga46": 3.09, "N32–Ga48": 3.75, "N62–Ga80": 2.76}}, {"eV_higher": 0.17, "net_spin_moment_mu_B": 1, "new_bonds_angstrom": {"N32–N38": 1.45, "N35–N38": 1.45, "N38–N62": 1.47}, "broken_bonds_angstrom": {"N7–Al202": 2.65, "Ga23–N38": 3.92, "N38–Ga50": 3.85, "N38–Ga54": 3.8}}, {"eV_higher": 0.25, "net_spin_moment_mu_B": 1, "new_bonds_angstrom": {"N32–N38": 1.14, "O172–Al223": 2.18}, "broken_bonds_angstrom": {"Ga17–N32": 3.43, "Ga23–N38": 2.67, "N32–Ga46": 3.42, "N32–Ga48": 3.77, "N38–Ga50": 2.39}}, {"eV_higher": 0.84, "net_spin_moment_mu_B": 1, "new_bonds_angstrom": {"N7–Ga52": 2.25, "N35–N38": 1.17}, "broken_bonds_angstrom": {"N7–Al202": 3.51, "Ga23–N38": 2.54, "N35–Ga52": 3.15, "N38–Ga50": 3.29, "N38–Ga54": 2.35}}, {"eV_higher": 1.0, "net_spin_moment_mu_B": 1, "new_bonds_angstrom": {"N32–N38": 1.16, "O172–Al223": 2.23}, "broken_bonds_angstrom": {"Ga17–N32": 2.55, "Ga23–N38": 2.39, "N32–Ga46": 2.39, "N32–Ga48": 3.28, "N38–Ga54": 3.25}}]}}, {"charge": "+3", "formation_energy_eV": {"HSE06": 6.65, "HISS": 6.24, "r²SCAN": 8.56}, "in_HSE06": {"net_spin_moment_mu_B": 0, "atoms": [{"atom": "N38", "bonds_angstrom": {"N32": 1.388, "Ga50": 2.049, "Ga54": 2.063, "Ga23": 2.161}, "bond_angles_degrees": [98.0, 100.1, 104.6, 106.5, 122.1, 123.3], "iao_charge": -0.5, "iao_charge_in_the_clean_stack": -0.91}, {"atom": "N32", "bonds_angstrom": {"N62": 1.272, "N38": 1.388}, "bond_angles_degrees": [119.8], "iao_charge": 0.1, "iao_charge_in_the_clean_stack": -0.9}, {"atom": "N35", "bonds_angstrom": {"Al51": 1.821, "Al20": 1.842, "Ga52": 1.855}, "bond_angles_degrees": [111.3, 111.9, 116.8], "iao_charge": -1.05, "iao_charge_in_the_clean_stack": -1.01}, {"atom": "N62", "bonds_angstrom": {"N32": 1.272, "Al83": 1.964, "Ga77": 2.129}, "bond_angles_degrees": [109.9, 115.5, 120.5], "iao_charge": -0.41, "iao_charge_in_the_clean_stack": -0.96}, {"atom": "Ga17", "bonds_angstrom": {"N2": 1.863, "N3": 1.867, "N1": 1.927}, "bond_angles_degrees": [115.3, 119.6, 124.4], "iao_charge": 0.95, "iao_charge_in_the_clean_stack": 0.85}, {"atom": "Ga46", "bonds_angstrom": {"N31": 1.862, "N43": 1.864, "N61": 1.873}, "bond_angles_degrees": [116.4, 116.9, 119.4], "iao_charge": 0.89, "iao_charge_in_the_clean_stack": 0.85}, {"atom": "Ga48", "bonds_angstrom": {"N36": 1.85, "N33": 1.871, "N63": 1.876}, "bond_angles_degrees": [116.3, 117.7, 118.8], "iao_charge": 0.91, "iao_charge_in_the_clean_stack": 0.85}, {"atom": "Ga80", "bonds_angstrom": {"N66": 1.869, "N67": 1.873, "N95": 1.885}, "bond_angles_degrees": [115.3, 117.1, 117.4], "iao_charge": 0.9, "iao_charge_in_the_clean_stack": 0.85}], "distances_across_the_defect_angstrom": {"N32–N62": 1.27, "N38–N32": 1.39, "N38–N62": 2.3, "N32–N35": 2.84, "N38–N35": 3.2, "N35–N62": 3.38}, "new_bonds_angstrom": {"N32–N38": 1.39, "N32–N62": 1.27, "O172–Al223": 2.2}, "broken_bonds_angstrom": {"Ga17–N32": 3.89, "N32–Ga46": 3.05, "N32–Ga48": 3.77, "N62–Ga80": 2.8}, "largest_move_of_a_host_atom_angstrom": {"within 5 Å": 1.98, "beyond": 0.22}, "localised_orbitals": [{"eV": -0.34, "spin": "both", "filling": 1.0, "share_on_the_near_atoms": 0.78, "largest_shares": {"N35": 0.62}}, {"eV": 1.96, "spin": "both", "filling": 0.0, "share_on_the_near_atoms": 0.79, "largest_shares": {"N32": 0.3, "N62": 0.18, "N38": 0.07, "Ga80": 0.06}}, {"eV": 2.41, "spin": "both", "filling": 0.0, "share_on_the_near_atoms": 0.62, "largest_shares": {"Ga48": 0.2, "Ga46": 0.12, "N32": 0.1, "Ga17": 0.09}}], "included_correction_for_periodic_images_eV": 0.86, "near_atoms_angstrom": {"N32": [-0.58, -0.36, 0.28], "N62": [-0.41, -0.32, 1.54], "N38": [-0.48, -1.57, -0.4], "N35": [1.91, 0.53, -0.78], "Ga23": [-0.44, -1.68, -2.56], "Al51": [3.04, -0.7, -0.05], "Ga52": [2.19, 2.22, -0.08], "Ga54": [0.91, -3.02, 0.07], "Ga77": [-1.41, 1.25, 2.55], "Al20": [1.78, 0.56, -2.61], "Ga50": [-2.31, -2.33, 0.12], "Al83": [-0.5, -1.97, 2.6], "Ga80": [2.02, 0.56, 2.62], "N2": [0.08, -0.03, -3.36], "Ga48": [-0.8, 3.4, 0.09], "Ga46": [-3.45, 0.66, 0.14], "Ga17": [-1.23, 1.28, -3.19], "N63": [-0.9, 3.01, 1.93], "N66": [3.08, -0.78, 1.88], "N67": [2.2, 2.29, 1.9], "N36": [0.88, 3.58, -0.66], "N31": [-3.55, -1.05, -0.59], "N61": [-3.19, 0.76, 1.99], "N1": [-3.09, 0.76, -3.18], "N3": [-0.91, 3.12, -3.3], "N95": [1.71, 0.49, 4.48], "N43": [-4.39, 2.05, -0.66], "N33": [-2.22, 4.4, -0.62]}}, "change of HSE06's formation energy in a cell of twice the area, eV": 0.14, "higher_forms_without_the_electronic_search": {"HSE06": [{"eV_higher": 0.05, "net_spin_moment_mu_B": 0, "new_bonds_angstrom": {"N32–N38": 1.38, "N38–N62": 1.27}, "broken_bonds_angstrom": {"Ga23–N38": 3.75, "N38–Ga50": 3.03, "N38–Ga54": 3.76, "N62–Ga80": 2.82}}], "r²SCAN": [{"eV_higher": 0.06, "net_spin_moment_mu_B": 0, "new_bonds_angstrom": {"N35–N38": 1.4, "N38–N62": 1.29}, "broken_bonds_angstrom": {"N7–Al202": 2.84, "Ga23–N38": 3.69, "N38–Ga50": 3.67, "N38–Ga54": 2.97, "N62–Ga77": 2.85}}, {"eV_higher": 0.1, "net_spin_moment_mu_B": 0, "new_bonds_angstrom": {"N32–N38": 1.17, "O172–Al223": 2.21}, "broken_bonds_angstrom": {"Ga17–N32": 3.53, "Ga23–N38": 2.37, "N32–Ga46": 3.37, "N32–Ga48": 3.81}}, {"eV_higher": 0.2, "net_spin_moment_mu_B": 0, "new_bonds_angstrom": {"N32–N35": 1.59, "N32–N38": 1.54, "N32–N62": 1.61, "O172–Al223": 2.23}, "broken_bonds_angstrom": {"Ga17–N32": 3.77, "N32–Ga46": 3.61, "N32–Ga48": 3.64}}, {"eV_higher": 0.86, "net_spin_moment_mu_B": 0, "new_bonds_angstrom": {"N32–N38": 1.44, "N35–N38": 1.43, "N38–N62": 1.46}, "broken_bonds_angstrom": {"N7–Al202": 2.68, "Ga23–N38": 3.66, "N38–Ga50": 3.54, "N38–Ga54": 3.5}}]}}, {"charge": "+2", "formation_energy_eV": {"HSE06": 7.74, "HISS": 7.65, "r²SCAN": 9.06}, "in_HSE06": {"net_spin_moment_mu_B": 1, "atoms": [{"atom": "N38", "bonds_angstrom": {"N32": 1.439, "Ga50": 1.998, "Ga54": 2.034, "Ga23": 2.157}, "bond_angles_degrees": [98.8, 100.0, 103.8, 106.7, 121.2, 124.1], "iao_charge": -0.52, "iao_charge_in_the_clean_stack": -0.91}, {"atom": "N32", "bonds_angstrom": {"N62": 1.436, "N38": 1.439}, "bond_angles_degrees": [118.1], "iao_charge": -0.05, "iao_charge_in_the_clean_stack": -0.9}, {"atom": "N35", "bonds_angstrom": {"Al51": 1.821, "Al20": 1.83, "Ga52": 1.855}, "bond_angles_degrees": [112.4, 112.6, 118.0], "iao_charge": -1.05, "iao_charge_in_the_clean_stack": -1.01}, {"atom": "N62", "bonds_angstrom": {"N32": 1.436, "Al83": 1.936, "Ga77": 2.046, "Ga80": 2.154}, "bond_angles_degrees": [99.1, 104.7, 106.6, 108.4, 112.1, 124.4], "iao_charge": -0.56, "iao_charge_in_the_clean_stack": -0.96}, {"atom": "Ga17", "bonds_angstrom": {"N2": 1.863, "N3": 1.869, "N1": 1.927}, "bond_angles_degrees": [115.1, 119.6, 124.4], "iao_charge": 0.95, "iao_charge_in_the_clean_stack": 0.85}, {"atom": "Ga46", "bonds_angstrom": {"N31": 1.864, "N61": 1.871, "N43": 1.883}, "bond_angles_degrees": [115.6, 116.9, 117.4], "iao_charge": 0.88, "iao_charge_in_the_clean_stack": 0.85}, {"atom": "Ga48", "bonds_angstrom": {"N36": 1.855, "N63": 1.872, "N33": 1.877}, "bond_angles_degrees": [116.0, 117.6, 118.9], "iao_charge": 0.9, "iao_charge_in_the_clean_stack": 0.85}], "distances_across_the_defect_angstrom": {"N32–N62": 1.44, "N38–N32": 1.44, "N38–N62": 2.47, "N32–N35": 2.86, "N38–N35": 3.23, "N35–N62": 3.38}, "new_bonds_angstrom": {"N32–N38": 1.44, "N32–N62": 1.44, "O172–Al223": 2.24}, "broken_bonds_angstrom": {"Ga17–N32": 3.88, "N32–Ga46": 2.97, "N32–Ga48": 3.67}, "largest_move_of_a_host_atom_angstrom": {"within 5 Å": 1.94, "beyond": 0.2}, "hirshfeld_spins": {"N32": 0.59, "N38": 0.09}, "hyperfine_couplings_MHz": [{"atom": "Ga80", "isotope": "Ga-69", "isotropic": 166.9, "principal_values": [153.3, 153.7, 193.8]}, {"atom": "Ga50", "isotope": "Ga-69", "isotropic": 167.6, "principal_values": [155.7, 157.2, 189.8]}, {"atom": "N32", "isotope": "N-14", "isotropic": 55.2, "principal_values": [16.9, 17.0, 131.7]}, {"atom": "N38", "isotope": "N-14", "isotropic": 0.6, "principal_values": [-4.4, -3.5, 9.6]}], "localised_orbitals": [{"eV": -0.18, "spin": "up", "filling": 1.0, "share_on_the_near_atoms": 0.76, "largest_shares": {"N35": 0.34, "N32": 0.13, "N62": 0.09, "N38": 0.09}}, {"eV": 0.06, "spin": "down", "filling": 1.0, "share_on_the_near_atoms": 0.79, "largest_shares": {"N35": 0.62}}, {"eV": 0.25, "spin": "up", "filling": 1.0, "share_on_the_near_atoms": 0.81, "largest_shares": {"N35": 0.31, "N32": 0.24, "N62": 0.07, "N38": 0.07}}, {"eV": 2.6, "spin": "down", "filling": 0.0, "share_on_the_near_atoms": 0.62, "largest_shares": {"Ga46": 0.17, "Ga48": 0.17, "N32": 0.11, "Ga17": 0.09}}, {"eV": 2.6, "spin": "up", "filling": 0.0, "share_on_the_near_atoms": 0.59, "largest_shares": {"Ga48": 0.21, "Ga46": 0.16, "Ga17": 0.1, "N32": 0.07}}, {"eV": 2.97, "spin": "down", "filling": 0.0, "share_on_the_near_atoms": 0.83, "largest_shares": {"N32": 0.43, "N38": 0.07, "N62": 0.07}}], "included_correction_for_periodic_images_eV": 0.38, "near_atoms_angstrom": {"N32": [-0.55, -0.27, 0.32], "N38": [-0.47, -1.54, -0.35], "N62": [-0.19, -0.21, 1.71], "N35": [1.96, 0.54, -0.79], "Ga80": [1.72, 0.46, 2.44], "Ga23": [-0.42, -1.67, -2.5], "Ga54": [0.91, -2.97, 0.08], "Ga52": [2.2, 2.23, -0.07], "Al51": [3.06, -0.71, -0.05], "Ga77": [-1.38, 1.21, 2.57], "Ga50": [-2.25, -2.3, 0.13], "Al20": [1.8, 0.57, -2.61], "Al83": [-0.5, -1.9, 2.61], "N2": [0.1, -0.03, -3.35], "Ga46": [-3.37, 0.65, 0.15], "Ga48": [-0.8, 3.39, 0.11], "Ga17": [-1.22, 1.28, -3.17], "N63": [-0.92, 3.0, 1.94], "N31": [-3.54, -1.05, -0.58], "N36": [0.88, 3.59, -0.66], "N61": [-3.18, 0.75, 2.01], "N1": [-3.08, 0.77, -3.17], "N3": [-0.91, 3.12, -3.3], "N43": [-4.36, 2.04, -0.64], "N33": [-2.2, 4.4, -0.61]}}, "change of HSE06's formation energy in a cell of twice the area, eV": 0.11, "higher_forms_without_the_electronic_search": {"HSE06": [{"eV_higher": 0.52, "net_spin_moment_mu_B": 1, "new_bonds_angstrom": {"N32–N38": 1.14}, "broken_bonds_angstrom": {"Ga17–N32": 3.4, "Ga23–N38": 2.43, "N32–Ga46": 3.2, "N32–Ga48": 3.63, "N38–Ga50": 2.37}}], "r²SCAN": [{"eV_higher": 0.17, "net_spin_moment_mu_B": 1, "new_bonds_angstrom": {"N32–N38": 1.18}, "broken_bonds_angstrom": {"Ga17–N32": 3.39, "N32–Ga46": 3.2, "N32–Ga48": 3.63}}, {"eV_higher": 0.2, "net_spin_moment_mu_B": 1, "new_bonds_angstrom": {"N32–N35": 1.46, "N32–N38": 1.45, "N32–N62": 1.44}, "broken_bonds_angstrom": {"N7–Al202": 2.66, "Ga17–N32": 3.65, "N32–Ga46": 3.57, "N32–Ga48": 3.6}}, {"eV_higher": 0.28, "net_spin_moment_mu_B": 1, "new_bonds_angstrom": {"N32–N38": 1.44, "N35–N38": 1.45, "N38–N62": 1.47}, "broken_bonds_angstrom": {"Ga23–N38": 3.58, "N38–Ga50": 3.52, "N38–Ga54": 3.5}}]}}, {"charge": "+1", "formation_energy_eV": {"HSE06": 8.79, "HISS": 8.43, "r²SCAN": 9.13}, "in_HSE06": {"net_spin_moment_mu_B": 0, "atoms": [{"atom": "N38", "bonds_angstrom": {"Ga50": 1.933, "Ga54": 1.941, "Ga23": 1.955}, "bond_angles_degrees": [114.1, 114.4, 117.9], "iao_charge": -0.58, "iao_charge_in_the_clean_stack": -0.91}, {"atom": "N32", "bonds_angstrom": {"Ga48": 1.944, "Ga46": 1.944, "Ga17": 1.972}, "bond_angles_degrees": [113.7, 115.7, 118.4], "iao_charge": -0.57, "iao_charge_in_the_clean_stack": -0.9}, {"atom": "N35", "bonds_angstrom": {"Al51": 1.91, "Al20": 1.943, "Ga52": 1.945}, "bond_angles_degrees": [114.0, 114.6, 119.4], "iao_charge": -0.67, "iao_charge_in_the_clean_stack": -1.01}, {"atom": "N62", "bonds_angstrom": {"Al83": 1.896, "Ga80": 1.945, "Ga77": 1.95}, "bond_angles_degrees": [114.9, 116.6, 117.5], "iao_charge": -0.63, "iao_charge_in_the_clean_stack": -0.96}], "distances_across_the_defect_angstrom": {"N38–N32": 3.56, "N38–N62": 3.58, "N38–N35": 3.58, "N32–N35": 3.62, "N32–N62": 3.65, "N35–N62": 3.72}, "largest_move_of_a_host_atom_angstrom": {"within 5 Å": 0.33, "beyond": 0.09}, "hirshfeld_spins": {"N32": 0.77, "N38": -0.76, "N35": -0.75, "N62": 0.74}, "localised_orbitals": [{"eV": 1.45, "spin": "down", "filling": 0.0, "share_on_the_near_atoms": 0.81, "largest_shares": {"N62": 0.43, "N32": 0.26}}, {"eV": 1.48, "spin": "up", "filling": 0.0, "share_on_the_near_atoms": 0.83, "largest_shares": {"N35": 0.39, "N38": 0.31}}, {"eV": 1.94, "spin": "up", "filling": 0.0, "share_on_the_near_atoms": 0.83, "largest_shares": {"N38": 0.4, "N35": 0.33}}], "included_correction_for_periodic_images_eV": 0.1, "near_atoms_angstrom": {"N38": [-0.52, -1.99, -0.71], "N32": [-1.5, 1.43, -0.75], "N35": [2.01, 0.54, -0.79], "N62": [-0.05, -0.04, 2.25], "Ga80": [1.79, 0.51, 2.59], "Ga52": [2.21, 2.31, 0.0], "Ga54": [0.91, -3.07, 0.04], "Al51": [3.11, -0.79, 0.02], "Ga50": [-2.25, -2.3, 0.09], "Ga23": [-0.43, -1.78, -2.65], "Ga48": [-0.89, 3.1, 0.02], "Ga46": [-3.14, 0.75, 0.04], "Ga17": [-1.26, 1.26, -2.7], "Al83": [-0.47, -1.85, 2.64], "Ga77": [-1.4, 1.31, 2.65], "Al20": [1.76, 0.54, -2.71], "N2": [0.05, -0.04, -3.33]}}, "change of HSE06's formation energy in a cell of twice the area, eV": 0.0, "higher_forms_without_the_electronic_search": {"HSE06": [{"eV_higher": 0.05, "net_spin_moment_mu_B": 4}], "r²SCAN": [{"eV_higher": 0.06, "net_spin_moment_mu_B": 4}, {"eV_higher": 0.58, "net_spin_moment_mu_B": 0, "new_bonds_angstrom": {"N32–N38": 1.18}, "broken_bonds_angstrom": {"Ga17–N32": 3.17, "N32–Ga46": 3.12, "N32–Ga48": 3.51}}, {"eV_higher": 0.64, "net_spin_moment_mu_B": 0, "new_bonds_angstrom": {"N32–N38": 1.38, "N38–N62": 1.38}, "broken_bonds_angstrom": {"Ga23–N38": 3.46, "N38–Ga50": 3.03, "N38–Ga54": 3.37}}, {"eV_higher": 0.68, "net_spin_moment_mu_B": 0, "new_bonds_angstrom": {"N7–Ga52": 2.27, "N35–N38": 1.25}, "broken_bonds_angstrom": {"N7–Al202": 3.5, "N35–Ga52": 3.28, "N38–Ga50": 3.29}}, {"eV_higher": 0.85, "net_spin_moment_mu_B": 0, "new_bonds_angstrom": {"N32–N35": 1.59, "N32–N38": 1.54, "N32–N62": 1.61}, "broken_bonds_angstrom": {"Ga17–N32": 3.38, "N32–Ga46": 3.33, "N32–Ga48": 3.34}}, {"eV_higher": 1.04, "net_spin_moment_mu_B": 2, "new_bonds_angstrom": {"N32–N38": 1.37}, "broken_bonds_angstrom": {"N32–Ga48": 3.21, "N38–Ga54": 3.18}}, {"eV_higher": 1.54, "net_spin_moment_mu_B": 0}, {"eV_higher": 2.26, "net_spin_moment_mu_B": 0, "new_bonds_angstrom": {"N34–N38": 1.68}, "broken_bonds_angstrom": {"N34–Ga59": 3.04}}]}}, {"charge": "0", "formation_energy_eV": {"HSE06": 9.67, "HISS": 9.89, "r²SCAN": 9.34}, "in_HSE06": {"net_spin_moment_mu_B": 3, "atoms": [{"atom": "N38", "bonds_angstrom": {"Ga50": 1.923, "Ga54": 1.928, "Ga23": 1.938}, "bond_angles_degrees": [113.9, 114.2, 117.9], "iao_charge": -0.61, "iao_charge_in_the_clean_stack": -0.91}, {"atom": "N32", "bonds_angstrom": {"Ga48": 1.934, "Ga46": 1.934, "Ga17": 1.955}, "bond_angles_degrees": [113.5, 115.7, 118.2], "iao_charge": -0.6, "iao_charge_in_the_clean_stack": -0.9}, {"atom": "N35", "bonds_angstrom": {"Al51": 1.901, "Al20": 1.926, "Ga52": 1.936}, "bond_angles_degrees": [113.5, 114.8, 119.6], "iao_charge": -0.7, "iao_charge_in_the_clean_stack": -1.01}, {"atom": "N62", "bonds_angstrom": {"Al83": 1.843, "Ga80": 1.894, "Ga77": 1.895}, "bond_angles_degrees": [112.1, 113.7, 114.8], "iao_charge": -0.88, "iao_charge_in_the_clean_stack": -0.96}], "distances_across_the_defect_angstrom": {"N38–N62": 3.43, "N32–N62": 3.5, "N38–N32": 3.53, "N38–N35": 3.55, "N35–N62": 3.58, "N32–N35": 3.59}, "largest_move_of_a_host_atom_angstrom": {"within 5 Å": 0.31, "beyond": 0.08}, "hirshfeld_spins": {"N32": 0.72, "N35": 0.71, "N38": 0.7, "N62": 0.28}, "hyperfine_couplings_MHz": [{"atom": "N32", "isotope": "N-14", "isotropic": 12.4, "principal_values": [0.0, 0.0, 37.2]}, {"atom": "N38", "isotope": "N-14", "isotropic": 12.6, "principal_values": [0.4, 0.4, 37.0]}, {"atom": "N35", "isotope": "N-14", "isotropic": 10.2, "principal_values": [-2.1, -1.9, 34.6]}, {"atom": "N62", "isotope": "N-14", "isotropic": 9.7, "principal_values": [4.8, 4.8, 19.5]}], "localised_orbitals": [{"eV": 0.55, "spin": "down", "filling": 1.0, "share_on_the_near_atoms": 0.76, "largest_shares": {"N62": 0.44, "N38": 0.08, "N32": 0.07}}, {"eV": 1.82, "spin": "down", "filling": 0.0, "share_on_the_near_atoms": 0.83, "largest_shares": {"N62": 0.23, "N35": 0.22, "N32": 0.15, "N38": 0.13}}, {"eV": 2.21, "spin": "down", "filling": 0.0, "share_on_the_near_atoms": 0.84, "largest_shares": {"N35": 0.33, "N38": 0.26, "N32": 0.14}}, {"eV": 2.31, "spin": "down", "filling": 0.0, "share_on_the_near_atoms": 0.83, "largest_shares": {"N32": 0.38, "N38": 0.25, "N35": 0.11}}], "included_correction_for_periodic_images_eV": 0.0, "near_atoms_angstrom": {"N62": [-0.05, -0.04, 2.1], "N38": [-0.51, -1.97, -0.7], "N32": [-1.49, 1.42, -0.74], "N35": [2.0, 0.54, -0.78], "Ga80": [1.71, 0.49, 2.55], "Al83": [-0.45, -1.77, 2.6], "Ga52": [2.2, 2.3, 0.01], "Ga54": [0.9, -3.05, 0.05], "Ga77": [-1.34, 1.25, 2.61], "Al51": [3.09, -0.78, 0.03], "Ga23": [-0.43, -1.77, -2.62], "Ga50": [-2.23, -2.29, 0.1], "Ga17": [-1.26, 1.25, -2.67], "Ga48": [-0.88, 3.08, 0.04], "Ga46": [-3.12, 0.75, 0.05], "Al20": [1.76, 0.53, -2.69], "N2": [0.05, -0.04, -3.33]}}, "change of HSE06's formation energy in a cell of twice the area, eV": -0.01, "higher_forms_without_the_electronic_search": {"HSE06": [{"eV_higher": 0.04, "net_spin_moment_mu_B": 1}], "r²SCAN": [{"eV_higher": 0.11, "net_spin_moment_mu_B": 1}]}}, {"charge": "−1", "formation_energy_eV": {"HSE06": 11.16, "HISS": 11.8, "r²SCAN": 10.38}, "in_HSE06": {"net_spin_moment_mu_B": 2, "atoms": [{"atom": "N38", "bonds_angstrom": {"Ga50": 1.922, "Ga54": 1.929, "Ga23": 1.934}, "bond_angles_degrees": [114.5, 114.7, 119.2], "iao_charge": -0.58, "iao_charge_in_the_clean_stack": -0.91}, {"atom": "N32", "bonds_angstrom": {"Ga48": 1.934, "Ga46": 1.936, "Ga17": 1.953}, "bond_angles_degrees": [114.0, 116.1, 119.3], "iao_charge": -0.57, "iao_charge_in_the_clean_stack": -0.9}, {"atom": "N35", "bonds_angstrom": {"Al51": 1.825, "Al20": 1.826, "Ga52": 1.867}, "bond_angles_degrees": [111.3, 114.0, 118.7], "iao_charge": -1.04, "iao_charge_in_the_clean_stack": -1.01}, {"atom": "N62", "bonds_angstrom": {"Al83": 1.811, "Ga77": 1.862, "Ga80": 1.873}, "bond_angles_degrees": [112.6, 114.1, 116.3], "iao_charge": -0.97, "iao_charge_in_the_clean_stack": -0.96}], "distances_across_the_defect_angstrom": {"N38–N62": 3.48, "N38–N35": 3.52, "N32–N62": 3.55, "N32–N35": 3.56, "N38–N32": 3.57, "N35–N62": 3.6}, "largest_move_of_a_host_atom_angstrom": {"within 5 Å": 0.31, "beyond": 0.09}, "hirshfeld_spins": {"N32": 0.76, "N38": 0.75}, "hyperfine_couplings_MHz": [{"atom": "N38", "isotope": "N-14", "isotropic": 19.0, "principal_values": [-0.4, -0.3, 57.8]}, {"atom": "N32", "isotope": "N-14", "isotropic": 18.7, "principal_values": [-0.8, -0.7, 57.7]}, {"atom": "N62", "isotope": "N-14", "isotropic": 3.7, "principal_values": [2.0, 2.3, 6.9]}, {"atom": "N35", "isotope": "N-14", "isotropic": 2.9, "principal_values": [1.3, 1.6, 5.7]}], "localised_orbitals": [{"eV": 0.63, "spin": "up", "filling": 1.0, "share_on_the_near_atoms": 0.72, "largest_shares": {"N62": 0.37, "N35": 0.24}}, {"eV": 0.64, "spin": "down", "filling": 1.0, "share_on_the_near_atoms": 0.73, "largest_shares": {"N62": 0.31, "N35": 0.25}}, {"eV": 0.95, "spin": "up", "filling": 1.0, "share_on_the_near_atoms": 0.77, "largest_shares": {"N35": 0.41, "N62": 0.27}}, {"eV": 1.18, "spin": "down", "filling": 1.0, "share_on_the_near_atoms": 0.79, "largest_shares": {"N35": 0.38, "N62": 0.31}}, {"eV": 2.43, "spin": "down", "filling": 0.0, "share_on_the_near_atoms": 0.84, "largest_shares": {"N38": 0.33, "N32": 0.32, "N62": 0.05}}, {"eV": 2.75, "spin": "down", "filling": 0.0, "share_on_the_near_atoms": 0.83, "largest_shares": {"N32": 0.38, "N38": 0.35}}], "included_correction_for_periodic_images_eV": 0.11, "near_atoms_angstrom": {"N62": [-0.08, -0.05, 2.14], "N35": [1.94, 0.52, -0.79], "N38": [-0.52, -2.0, -0.71], "N32": [-1.5, 1.44, -0.75], "Ga80": [1.68, 0.48, 2.52], "Ga52": [2.18, 2.21, -0.03], "Al51": [3.04, -0.71, -0.02], "Ga54": [0.92, -3.04, 0.05], "Al83": [-0.45, -1.75, 2.61], "Ga77": [-1.33, 1.24, 2.61], "Ga23": [-0.42, -1.76, -2.63], "Ga50": [-2.23, -2.29, 0.11], "Al20": [1.77, 0.53, -2.61], "Ga17": [-1.25, 1.25, -2.68], "Ga48": [-0.87, 3.08, 0.04], "Ga46": [-3.12, 0.75, 0.06], "N2": [0.06, -0.04, -3.34]}}, "change of HSE06's formation energy in a cell of twice the area, eV": 0.02, "higher_forms_without_the_electronic_search": {"r²SCAN": [{"eV_higher": 0.69, "net_spin_moment_mu_B": 0}, {"eV_higher": 2.46, "net_spin_moment_mu_B": 0, "new_bonds_angstrom": {"N38–Al83": 1.99, "N62–N98": 1.74}, "broken_bonds_angstrom": {"Al83–N98": 2.71}}]}}, {"charge": "−2", "formation_energy_eV": {"HSE06": 13.15, "HISS": 14.26, "r²SCAN": 11.89}, "in_HSE06": {"net_spin_moment_mu_B": 1, "atoms": [{"atom": "N38", "bonds_angstrom": {"Ga50": 1.919, "Ga54": 1.925, "Ga23": 1.93}, "bond_angles_degrees": [115.1, 115.3, 118.9], "iao_charge": -0.57, "iao_charge_in_the_clean_stack": -0.91}, {"atom": "N32", "bonds_angstrom": {"Ga46": 1.855, "Ga48": 1.858, "Ga17": 1.863}, "bond_angles_degrees": [112.3, 113.9, 117.0], "iao_charge": -0.91, "iao_charge_in_the_clean_stack": -0.9}, {"atom": "N35", "bonds_angstrom": {"Al51": 1.81, "Al20": 1.819, "Ga52": 1.859}, "bond_angles_degrees": [112.5, 114.1, 120.1], "iao_charge": -1.05, "iao_charge_in_the_clean_stack": -1.01}, {"atom": "N62", "bonds_angstrom": {"Al83": 1.796, "Ga77": 1.855, "Ga80": 1.857}, "bond_angles_degrees": [114.1, 116.3, 117.8], "iao_charge": -0.98, "iao_charge_in_the_clean_stack": -0.96}], "distances_across_the_defect_angstrom": {"N38–N32": 3.5, "N32–N35": 3.53, "N38–N62": 3.54, "N32–N62": 3.54, "N38–N35": 3.55, "N35–N62": 3.68}, "largest_move_of_a_host_atom_angstrom": {"within 5 Å": 0.29, "beyond": 0.1}, "hirshfeld_spins": {"N38": 0.75}, "hyperfine_couplings_MHz": [{"atom": "N38", "isotope": "N-14", "isotropic": 39.0, "principal_values": [-0.1, 0.0, 117.1]}, {"atom": "Ga23", "isotope": "Ga-69", "isotropic": -102.7, "principal_values": [-108.4, -104.3, -95.4]}, {"atom": "Ga54", "isotope": "Ga-69", "isotropic": -102.8, "principal_values": [-104.6, -103.9, -100.0]}, {"atom": "Ga50", "isotope": "Ga-69", "isotropic": -101.0, "principal_values": [-102.7, -102.0, -98.3]}], "localised_orbitals": [{"eV": 1.43, "spin": "up", "filling": 1.0, "share_on_the_near_atoms": 0.79, "largest_shares": {"N62": 0.37, "N35": 0.27}}, {"eV": 1.49, "spin": "down", "filling": 1.0, "share_on_the_near_atoms": 0.79, "largest_shares": {"N62": 0.36, "N35": 0.29}}, {"eV": 1.56, "spin": "up", "filling": 1.0, "share_on_the_near_atoms": 0.79, "largest_shares": {"N32": 0.42, "N35": 0.22}}, {"eV": 1.64, "spin": "down", "filling": 1.0, "share_on_the_near_atoms": 0.8, "largest_shares": {"N32": 0.44, "N35": 0.2}}, {"eV": 2.99, "spin": "down", "filling": 0.0, "share_on_the_near_atoms": 0.83, "largest_shares": {"N38": 0.68}}], "included_correction_for_periodic_images_eV": 0.43, "near_atoms_angstrom": {"N32": [-1.45, 1.37, -0.72], "N38": [-0.51, -2.0, -0.71], "N35": [1.98, 0.52, -0.79], "N62": [-0.06, -0.06, 2.21], "Ga80": [1.69, 0.48, 2.53], "Ga52": [2.17, 2.21, -0.04], "Ga17": [-1.27, 1.26, -2.57], "Ga48": [-0.9, 3.0, 0.0], "Al51": [3.05, -0.71, -0.01], "Ga46": [-3.05, 0.79, 0.01], "Ga77": [-1.33, 1.24, 2.58], "Ga23": [-0.42, -1.74, -2.62], "Ga54": [0.92, -3.04, 0.05], "Ga50": [-2.23, -2.26, 0.1], "Al20": [1.76, 0.53, -2.6], "Al83": [-0.45, -1.76, 2.62], "N2": [0.06, -0.03, -3.34]}}, "change of HSE06's formation energy in a cell of twice the area, eV": 0.05}, {"charge": "−3", "formation_energy_eV": {"HSE06": 15.57, "HISS": 17.15, "r²SCAN": 13.83}, "in_HSE06": {"net_spin_moment_mu_B": 0, "atoms": [{"atom": "N38", "bonds_angstrom": {"Ga50": 1.839, "Ga54": 1.845, "Ga23": 1.847}, "bond_angles_degrees": [113.6, 113.8, 117.2], "iao_charge": -0.91, "iao_charge_in_the_clean_stack": -0.91}, {"atom": "N32", "bonds_angstrom": {"Ga48": 1.846, "Ga46": 1.849, "Ga17": 1.857}, "bond_angles_degrees": [114.0, 115.1, 116.9], "iao_charge": -0.92, "iao_charge_in_the_clean_stack": -0.9}, {"atom": "N35", "bonds_angstrom": {"Al51": 1.807, "Al20": 1.814, "Ga52": 1.848}, "bond_angles_degrees": [113.7, 115.2, 120.2], "iao_charge": -1.06, "iao_charge_in_the_clean_stack": -1.01}, {"atom": "N62", "bonds_angstrom": {"Al83": 1.796, "Ga77": 1.844, "Ga80": 1.847}, "bond_angles_degrees": [116.2, 117.6, 119.4], "iao_charge": -0.99, "iao_charge_in_the_clean_stack": -0.96}], "distances_across_the_defect_angstrom": {"N38–N32": 3.48, "N38–N35": 3.52, "N38–N62": 3.56, "N32–N35": 3.58, "N32–N62": 3.62, "N35–N62": 3.76}, "largest_move_of_a_host_atom_angstrom": {"within 5 Å": 0.38, "beyond": 0.15}, "localised_orbitals": [{"eV": 1.2, "spin": "both", "filling": 1.0, "share_on_the_near_atoms": 0.71, "largest_shares": {"N62": 0.21, "N32": 0.14, "N38": 0.13, "N35": 0.13}}, {"eV": 1.8, "spin": "both", "filling": 1.0, "share_on_the_near_atoms": 0.78, "largest_shares": {"N62": 0.39, "N35": 0.23}}, {"eV": 1.94, "spin": "both", "filling": 1.0, "share_on_the_near_atoms": 0.81, "largest_shares": {"N35": 0.24, "N32": 0.21, "N38": 0.21, "N62": 0.05}}, {"eV": 2.07, "spin": "both", "filling": 1.0, "share_on_the_near_atoms": 0.79, "largest_shares": {"N38": 0.33, "N32": 0.27, "N35": 0.08}}], "included_correction_for_periodic_images_eV": 0.97, "near_atoms_angstrom": {"N38": [-0.5, -1.94, -0.68], "N32": [-1.46, 1.41, -0.71], "N35": [2.01, 0.54, -0.8], "N62": [-0.05, -0.04, 2.3], "Ga80": [1.7, 0.49, 2.53], "Ga23": [-0.42, -1.75, -2.52], "Ga52": [2.17, 2.21, -0.04], "Ga17": [-1.26, 1.25, -2.55], "Ga54": [0.85, -2.99, 0.01], "Ga50": [-2.15, -2.25, 0.06], "Al51": [3.05, -0.72, -0.02], "Ga46": [-3.04, 0.78, 0.01], "Ga48": [-0.9, 3.01, 0.0], "Ga77": [-1.34, 1.25, 2.58], "Al83": [-0.45, -1.76, 2.6], "Al20": [1.76, 0.53, -2.59], "N2": [0.06, -0.03, -3.34]}}, "change of HSE06's formation energy in a cell of twice the area, eV": 0.09}], "agreement_of_the_functionals": {"formation_energies_of_one_sign": "8 of 8"}, "run_times": ["r²SCAN relaxation in our DFT code, 72 runs (284 to 285 atoms): 55 to 3,910 s each on 16 vCPUs (AMD EPYC, AMD EPYC 9755, Intel Xeon, Intel Xeon 6975P-C).", "search of the defect's forms with the learned potential PET-MAD, 2 runs (284 atoms): 425 to 580 s each on 16 vCPUs (AMD EPYC).", "r²SCAN single point with a search for lower states in our DFT code, 10 runs (284 to 285 atoms): 111 to 1,482 s each on 16 vCPUs (AMD EPYC, Intel Xeon, Intel Xeon 6975P-C).", "r²SCAN rough single points on the proposed forms in our DFT code, 8 runs (284 atoms): 95 to 520 s each on 16 vCPUs (AMD EPYC, Intel Xeon).", "relaxations with a learned potential, and not DFT, 16 runs (284 atoms): 8 to 23 s each on one shared H100.", "r²SCAN single point with a search for lower states in our DFT code (284 atoms): 16 s on one H100.", "HSE06 relaxation in our DFT code (285 atoms): 322 s on 16 vCPUs (AMD EPYC).", "HSE06 single point with a search for lower states in our DFT code (285 atoms): 36 s on one H200.", "HSE06 relaxation in our DFT code, 21 runs (284 to 569 atoms): 15 to 97 s each on one H100.", "HSE06 single point with a search for lower states in our DFT code, 21 runs (284 atoms): 36 to 129 s each on one H100.", "HISS single point with a search for lower states in our DFT code, 8 runs (284 atoms): 50 to 106 s each on one H100.", "HISS single point with a search for lower states in our DFT code (285 atoms): 59 s on one H200.", "TASK single point with a search for lower states in our DFT code, 8 runs (284 atoms): 13 to 31 s each on one H100.", "TASK single point with a search for lower states in our DFT code (285 atoms): 141 s on 16 vCPUs (AMD EPYC).", "r²SCAN relaxation in our DFT code (285 atoms): 11 s on one H100.", "HSE06 relaxation in our DFT code (570 atoms): 31 s on one H200."]}